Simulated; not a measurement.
{"formula": "NiFe2Br8", "space_group": "C2/m", "property": "electric field gradients and quadrupole couplings", "method": {"name": "r²SCAN+U+rVV10 (U = 2.4 eV on Ni and 2.5 eV on Fe)", "program": "our DFT code", "known_error": "In our tests on 74 crystals, none a known magnet or with a U, 83 quadrupole couplings lay typically 10% from the measured ones, but small ones can be far off, and in four salts with nearly degenerate d orbitals Fe's Mössbauer splittings were mostly 1.6 to 3 times too large."}, "notes": ["The gradients are for atoms at rest. Vzz is the tensor's principal value of largest size. A coupling is the size of eQVzz/h, for the isotope's tabulated quadrupole moment Q (Stone, IAEA, INDC(NDS)-0833, 2021). A site's number counts its element's sites in the structure's order.", "The gradient at Ni is less sure than the known error says. In our repeats of gradients over 0.3 × 10²¹ V/m² that passed our other checks, our DFT code's and VASP's sizes differed by over a quarter at 17 of 48 sites of Ni and 12 of 44 of Ir, against 4% of all others.", "The gradients are those of the magnetic state, whose order, uneven filling of the orbitals or slight distortion can give a site a gradient or an asymmetry that the structure's symmetry forbids. Where it makes a site's atoms differ, the largest is given. An NQR line leaves out the hyperfine field of that order, which would split it.", "The remaining notes are on the crystal's structure and ground state.", "A non-collinear magnetic order, of which none was calculated, may be lower.", "In our tests on five chlorides and bromides, the gap in r²SCAN with a U was up to 1.5 eV too narrow.", "r²SCAN+U+rVV10 can choose the wrong magnetic order, or give one to a crystal that really has none."], "caution": "The crystal's structure or ground state is in some doubt; see the notes after the results.", "values": {"sites": {"Ni": {"Vzz_1e21_V_per_m2": 1.44, "asymmetry": 0.11, "isotope": "61Ni", "quadrupole_coupling_size_MHz": 5.64, "highest_NQR_line_MHz": 2.82}, "Fe": {"Vzz_1e21_V_per_m2": -4.06, "asymmetry": 0.73}, "Br1": {"Vzz_1e21_V_per_m2": 25.4, "asymmetry": 0.6, "Vzz_axis": "at 21° to its shortest bond (to Fe)", "isotope": "79Br", "quadrupole_coupling_size_MHz": 190, "highest_NQR_line_MHz": 100}, "Br2": {"Vzz_1e21_V_per_m2": 21.3, "asymmetry": 0.05, "Vzz_axis": "towards a neighbouring Fe", "isotope": "79Br", "quadrupole_coupling_size_MHz": 159, "highest_NQR_line_MHz": 79.7}, "Br3": {"Vzz_1e21_V_per_m2": -23.1, "asymmetry": 0.31, "Vzz_axis": "at 90° to its shortest bond (to Fe)", "isotope": "79Br", "quadrupole_coupling_size_MHz": 172, "highest_NQR_line_MHz": 87.4}}}, "structure": {"cell": {"a": 13.179, "b": 7.82, "c": 6.231, "beta": 92.26}, "sites": [["Ni", "2a", 0, 0, 0], ["Fe", "4i", 0.1713, 0, 0.6179], ["Br", "4i", 0.1662, 0, 0.2374], ["Br", "4i", 0.3397, 0, 0.7255], ["Br", "8j", 0.0797, 0.231, 0.7682]], "relaxed_in": "r²SCAN+U+rVV10 (U = 2.4 eV on Ni and 2.5 eV on Fe)", "starting_structure": "a calculated one from the Open Quantum Materials Database"}, "ground_state": {"method": "r²SCAN+U+rVV10", "program": "our DFT code", "energy_above_hull_meV_per_atom": 59, "magnetic_order": "antiferromagnetic"}, "notes_on_the_results": {"notes": ["By Löwdin's projections, Br1's p orbital along the axis of Vzz holds 1.70 electrons, and the two across it 1.89 each on average; Br2's p orbital along the axis of Vzz holds 1.69 electrons, and the two across it 1.88 each on average; Br3's p orbital along the axis of Vzz holds 1.92 electrons, and the two across it 1.76 each on average. These counts move charge from anions to cations, so they compare only between sites with like neighbours, and to about 0.03 electron. In our tests an imbalance of under 0.2 electron followed the gradient poorly.", "The remaining notes are on the crystal's structure and ground state.", "The crystal's relaxation moved far from the starting structure."]}, "run_times": {"this_property": ["Our DFT code, r²SCAN+U+rVV10 single point with electric field gradients (22 atoms, 72 k-points, spin-polarised): 67 s on 16 vCPUs (Intel Xeon).", "Our DFT code, r²SCAN+U+rVV10 single point (22 atoms, 72 k-points, spin-polarised): 66 s on 16 vCPUs (Intel Xeon).", "Together these used 35 vCPU-minutes."]}}